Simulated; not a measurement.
{"formula": "C16H18N4Na2O12V2", "space_group": "P-1", "property": "orbital make-up of the electronic states", "method": {"name": "r²SCAN+rVV10, with Löwdin's projections of the states", "program": "our DFT code", "known_error": "In our tests on 61 crystals, our DFT code and VASP agreed within 0.05 eV on a centre and 1 point on a share nine times in ten, but another choice of orbitals often changes a share by 10 to 60% of itself, and typically moves a centre by 0.1 eV, or by 0.3 for an early metal's d and 0.7 for a metal's p."}, "notes": ["Our DFT code projects the states on free atoms' orbitals, made orthogonal by Löwdin's method, and our own script averages over energy, so counts and shares are approximate.", "A shell's centre is the mean energy of the middle 80% of its filled states, over all its element's atoms, and its marks are the means around their 10% and 90% points. Its count includes its share of the bonds, so a formally empty shell has one too.", "What a shell has below the lowest energy that is counted, as in the 2s bands of N, O and F, is left out, so its count can be short.", "Energies are from the valence-band top, and states are counted down to −12 eV. A shell may have gaps between its marks, so its centre is a mean and needn't be a level. Weight in a distant band can pull a mark far out, and the centre too.", "The shares of the highest filled and the lowest empty state are means over any states that are degenerate with them. Those within 0.3 eV can differ, since a flatter band nearby can outweigh that state.", "The rest of the states lies in shells that aren't named, such as most elements' outer s, or in no orbital, as between the atoms. Most metals' empty p shells aren't projected on, so their neighbours' counts and shares take in part of that weight.", "The remaining notes are on the crystal's structure and ground state.", "The gap in r²SCAN+rVV10 is typically 20 to 30% too narrow, by our tests."], "structure": {"cell": {"a": 7.81, "b": 8.335, "c": 8.951, "alpha": 84.66, "beta": 69.42, "gamma": 79.64}, "sites": [["Na", "2i", 0.0517, 0.4075, 0.1563], ["V", "2i", 0.263, 0.7706, 0.2258], ["C", "2i", 0.0491, 0.5702, 0.4657], ["C", "2i", 0.1808, 0.8962, 0.566], ["C", "2i", 0.2679, 0.035, 0.5044], ["C", "2i", 0.2833, 0.1412, 0.6109], ["C", "2i", 0.3365, 0.0703, 0.3377], ["C", "2i", 0.3631, 0.2793, 0.5545], ["C", "2i", 0.4192, 0.2104, 0.2818], ["C", "2i", 0.4312, 0.3127, 0.3898], ["O", "2i", 0.112, 0.5933, 0.312], ["O", "2i", 0.1064, 0.1666, 0.0348], ["O", "2i", 0.175, 0.818, 0.0807], ["O", "2i", 0.2098, 0.5428, 0.9213], ["O", "2i", 0.3199, 0.9763, 0.2354], ["O", "2i", 0.4627, 0.656, 0.1595], ["N", "2i", 0.0669, 0.6659, 0.5644], ["N", "2i", 0.1616, 0.7882, 0.4785], ["H", "2i", 0.0139, 0.1578, -0.0133], ["H", "2i", 0.1231, 0.878, 0.6953], ["H", "2i", 0.163, 0.0557, 0.0496], ["H", "2i", 0.2264, 0.6431, 0.9595], ["H", "2i", 0.2317, 0.113, 0.7382], ["H", "2i", 0.3307, 0.472, 0.8918], ["H", "2i", 0.3739, 0.3601, 0.6376], ["H", "2i", 0.4715, 0.2358, 0.154], ["H", "2i", 0.4936, 0.4214, 0.345]], "relaxed_in": "r²SCAN+rVV10", "starting_structure": "a measured one from the Crystallography Open Database"}, "values": {"filled_shells": {"V 3d": {"electrons_per_atom": 3.0, "centre_eV": -3.89, "lower_mark_eV": -6.8, "upper_mark_eV": -2.7}, "C 2p": {"electrons_per_atom": 2.6, "centre_eV": -5.19, "lower_mark_eV": -9.7, "upper_mark_eV": -1.2}, "O 2p": {"electrons_per_atom": 4.8, "centre_eV": -3.86, "lower_mark_eV": -7.9, "upper_mark_eV": -1.7}, "N 2p": {"electrons_per_atom": 3.4, "centre_eV": -4.78, "lower_mark_eV": -8.9, "upper_mark_eV": -1.1}, "H 1s": {"electrons_per_atom": 0.5, "centre_eV": -6.43, "lower_mark_eV": -9.5, "upper_mark_eV": -3.6}}, "shares_within_0.3_eV_of_the_valence_band_top_percent": {"C 2p": 60, "O 2p": 21, "N 2p": 16, "V 3d": 1, "the rest": 1}, "shares_within_0.3_eV_of_the_conduction_band_bottom_percent": {"C 2p": 56, "V 3d": 16, "O 2p": 14, "N 2p": 12, "the rest": 2}, "shares_of_the_highest_filled_state_percent": {"C 2p": 43, "N 2p": 37, "O 2p": 18, "V 3d": 1, "the rest": 2}, "shares_of_the_lowest_empty_state_percent": {"C 2p": 61, "N 2p": 14, "O 2p": 13, "V 3d": 11, "the rest": 2}}, "ground_state": {"method": "r²SCAN+rVV10", "program": "our DFT code", "energy_above_hull_meV_per_atom": 192, "magnetic_order": "none"}, "run_times": {"this_property": ["Our DFT code, r²SCAN+rVV10 single point with density of states (54 atoms, 36 k-points, 392-point k-mesh for the density of states): 2.1 min on 16 vCPUs (AMD EPYC)."]}}